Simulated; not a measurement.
{"formula": "HgGaSbTe", "space_group": "R3m", "property": "Seebeck coefficient against doping and temperature", "of": {"carriers": "electrons"}, "method": {"name": "Boltzmann equation at a constant relaxation time, on HSE06's bands with spin–orbit coupling, as our own script fitted them to its levels and r²SCAN's", "program": "The DFT code and BoltzTraP2 26.3.1", "known_error": "In our tests on five undoped semimetals at 300 K, it had the wrong sign in two, and missed the measured coefficients by 8 to 79 μV/K, while it gave another, Fe₂VAl, a false gap of about 1 eV. In later tests with the DFT code on ScAs and WSi₂, whose bands overlap by over 1 eV, it had the right signs, and missed their small coefficients by up to 7 μV/K. In our tests on 16 doped crystals with gaps under 1 eV in r²SCAN, it missed 66 measured coefficients by 20 μV/K in the median, and nine in ten by under 70."}, "notes": ["BoltzTraP2 interpolated the bands from 180 k-points that symmetry leaves distinct, and misses further points near the edges by about 11 meV.", "The undoped values hang on the gap, and the coefficient above all on the assumption that electrons and holes have the same relaxation time.", "Each mass is that of one parabolic band with as many electrons and the same conductivity or Seebeck coefficient. Those are of the electrons alone, and count the undoped crystal's own among them.", "The values without an axis are for grains of all orientations side by side.", "While one sign of carrier conducts, the coefficient depends on how the relaxation time changes with energy, and not on its length. The second set of values has scattering in proportion to the density of states, which in doped crystals missed measurements by more, nearly always falling short, and sometimes had the wrong sign.", "Doping only moves the Fermi level in the static crystal's bands, which is crude at 10²¹ per cm³. Phonon drag and polarons are left out, and whether the crystal can be so doped or so heated isn't calculated."], "caution": "Some of these results are doubtful; see the notes after them.", "structure": {"cell": {"a": 4.422, "c": 22.21}, "sites": [["Hg", "3a", 0, 0, 0], ["Ga", "3a", 0, 0, 0.4921], ["Sb", "3a", 0, 0, 0.1227], ["Te", "3a", 0, 0, 0.611]], "relaxed_in": "r²SCAN+rVV10", "starting_structure": "a calculated one, made by putting other elements into a structure from the Materials Project or the Crystallography Open Database and relaxing it with the learned potential PET-OMat"}, "values": {"net_doping_per_cm3": [1e+18, 1e+19, 1e+20, 1e+21], "seebeck_coefficient_microvolt_per_K": {"300 K": [-93, -36, null, null], "600 K": [-90, -78, null, null], "900 K": [-82, -121, null, null]}, "seebeck_coefficient_with_scattering_by_density_of_states_microvolt_per_K": {"300 K": [-44, 4, null, null], "600 K": [-62, 1, null, null], "900 K": [-55, -13, null, null]}, "seebeck_coefficient_by_axis_microvolt_per_K": {"a": {"300 K": [-91, -37, null, null], "600 K": [-89, -81, null, null], "900 K": [-85, -126, null, null]}, "c": {"300 K": [-104, -31, null, null], "600 K": [-93, -64, null, null], "900 K": [-67, -100, null, null]}}, "conductivity_over_relaxation_time_1e18_per_ohm_m_s": {"300 K": [0.67, 3.5, null, null], "600 K": [1.0, 3.3, null, null], "900 K": [1.8, 3.3, null, null]}, "conductivity_over_relaxation_time_by_axis_1e18_per_ohm_m_s": {"a": {"300 K": [0.82, 4.2, null, null], "600 K": [1.2, 4.0, null, null], "900 K": [2.2, 4.0, null, null]}, "c": {"300 K": [0.36, 2.1, null, null], "600 K": [0.59, 1.9, null, null], "900 K": [1.0, 1.8, null, null]}}, "undoped_seebeck_coefficient_microvolt_per_K": {"300 K": -61, "600 K": -65, "900 K": -68}, "undoped_seebeck_coefficient_with_scattering_by_density_of_states_microvolt_per_K": {"300 K": -102, "600 K": -77, "900 K": -60}, "undoped_seebeck_coefficient_by_axis_microvolt_per_K": {"a": {"300 K": -60, "600 K": -64, "900 K": -72}, "c": {"300 K": -63, "600 K": -67, "900 K": -54}}, "undoped_conductivity_over_relaxation_time_1e18_per_ohm_m_s": {"300 K": 0.26, "600 K": 0.86, "900 K": 1.7}, "undoped_conductivity_over_relaxation_time_by_axis_1e18_per_ohm_m_s": {"a": {"300 K": 0.33, "600 K": 1.0, "900 K": 2.0}, "c": {"300 K": 0.13, "600 K": 0.49, "900 K": 0.98}}, "undoped_carriers_of_each_sign_per_cm3": {"300 K": 2.7e+17, "600 K": 1.3e+18, "900 K": 3.6e+18}, "fermi_level_above_the_conduction_band_bottom_eV": {"300 K": [0.09, 0.31, null, null], "600 K": [0.11, 0.29, null, null], "900 K": [0.14, 0.26, null, null]}, "conductivity_mass_in_electron_masses": {"300 K": [0.044, 0.081, null, null], "600 K": [0.056, 0.085, null, null], "900 K": [0.075, 0.094, null, null]}, "seebeck_mass_in_electron_masses": {"300 K": [0.036, 0.056, null, null], "600 K": [0.042, 0.063, null, null], "900 K": [0.06, 0.083, null, null]}, "highest_power_factor_over_relaxation_time_1e10_W_per_m_K2_s": {"300 K": 1.1, "600 K": 6.2, "900 K": 18}, "doping_at_that_power_factor_per_cm3": {"300 K": 4e+19, "600 K": 4e+19, "900 K": 6e+19}, "seebeck_coefficient_at_that_power_factor_microvolt_per_K": {"300 K": -36, "600 K": -82, "900 K": -127}, "with_a_coefficient_of_at_least_100_microvolt_per_K": {"highest_power_factor_over_relaxation_time_1e10_W_per_m_K2_s": {"300 K": 0.57}, "doping_at_that_power_factor_per_cm3": {"300 K": 8e+17}, "seebeck_coefficient_at_that_power_factor_microvolt_per_K": {"300 K": -100}}, "gap_of_these_bands_eV": 0.01}, "ground_state": {"method": "r²SCAN+rVV10", "program": "dft", "energy_above_hull_meV_per_atom": 29, "magnetic_order": "none"}, "notes_on_the_results": {"notes": ["The bands are r²SCAN's, corrected by a fit to HSE06's own levels at 73 k-points. Near the edges the fit misses a point that is left out of it by about 12 meV, on average.", "The bands have next to no gap or overlap, against next to no gap or overlap in r²SCAN with spin–orbit coupling. A narrow gap or an overlap can change much with the method, and these results with it.", "Within 0.3 eV of their bottom, the conduction bands have minima at Γ (one valley).", "If the real crystal has a gap, even HSE06 may leave it too narrow or closed, since the structure was relaxed without one, which can move the bonds that set it.", "The undoped crystal's own electrons and holes change the coefficient by 10 μV/K or more up to 10¹⁸ per cm³ at 600 K and up to 10¹⁹ at 900 K, and the second set's often at heavier doping and lower temperature too. Those values hang on the gap, and on giving electrons and holes the same relaxation time.", "A null Seebeck coefficient at one doping is where the Fermi level would lie over 0.5 eV beyond the gap, which wasn't calculated.", "The highest power factor is sought among the dopings of 10¹⁷ to 10²¹ per cm³ that give the coefficient the carriers' own sign, and leave the Fermi level within 0.5 eV of the gap. At 300, 600 and 900 K it is still rising at one of those limits. At 300 and 600 K its coefficient is under 100 μV/K in size, so the carriers' own conduction of heat would leave a poor thermoelectric.", "The remaining notes are on the crystal's structure and ground state.", "The ground state's bands, in r²SCAN+rVV10, touch or overlap only slightly, and that functional can close a real gap."]}, "run_times": {"this_property": ["r²SCAN single point, 2 runs (4 atoms): 6 s (75 k-points) and 34 s (1,728 k-points) on 4 vCPUs (AMD EPYC).", "r²SCAN single point with band energies, 2 runs (4 atoms, 392 k-points): 13 s (bands at 3 k-points) and 28 s (bands at 180 k-points) on 4 vCPUs (AMD EPYC).", "r²SCAN single point with band energies (4 atoms, 392 k-points, bands at 663 k-points): 19 s on 16 vCPUs (AMD EPYC).", "r²SCAN+SOC single point with band energies, 5 runs (4 atoms, 500 k-points): from 13 s (bands at 8 k-points) to 19 s (bands at 85 k-points) on 16 vCPUs (AMD EPYC), summing to 80 s.", "Gaussian-process model of a hybrid's correction to the bands, 4 runs: 1 to 2 s each on 4 vCPUs, summing to 5 s.", "HSE06+SOC single point with band energies, 3 runs (4 atoms, 49 k-points, light settings): from 4.5 min (bands at 20 k-points) to 6.6 min (bands at 25 k-points) on 16 vCPUs (AMD EPYC), summing to 17 min.", "BoltzTraP2, band interpolation and Boltzmann transport (4 atoms, 10 bands, 180 irreducible k-points): 15 s on 4 vCPUs (AMD EPYC).", "BoltzTraP2, band interpolation and search for valleys (4 atoms, 10 bands, 180 irreducible k-points): 16 s on 4 vCPUs (AMD EPYC).", "Together these used 5.0 vCPU-hours."]}}